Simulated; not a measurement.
{"formula": "CaAg6F12", "space_group": "P-1", "property": "refractive index and optical absorption", "method": {"name": "r²SCAN by independent particles, moved to HSE06's gap, without excitons, local fields, phonons or spin–orbit coupling", "program": "dft", "known_error": "We have no test on magnets, and in our tests on 54 other crystals with direct gaps over 1.2 eV, it missed the refractive index measured below the gap by 3% on average."}, "notes": ["The onsets share the error of HSE06's gap. We have no test on such magnets, and in our tests on 44 magnetic insulators of 3d metals HSE06 missed the measured gap by 0.7 eV on average.", "Coordinates of k are in the reciprocal axes of the conventional cell.", "The remaining notes are on the crystal's structure and ground state.", "r²SCAN can choose the wrong magnetic order, or give one to a crystal that really has none."], "caution": "Some of these results are doubtful; see the notes after them.", "structure": {"cell": {"a": 6.441, "b": 6.745, "c": 7.038, "alpha": 99.91, "beta": 98.64, "gamma": 103.53}, "sites": [["Ag", "2i", 0.1026, 0.272, 0.5969], ["Ag", "2i", 0.3241, 0.6064, 0.1226], ["Ag", "2i", 0.4113, 0.8493, 0.6862], ["Ca", "1a", 0, 0, 0], ["F", "2i", 0.0102, 0.1819, 0.2935], ["F", "2i", 0.1117, 0.3028, 0.9003], ["F", "2i", 0.1949, 0.6419, 0.4259], ["F", "2i", 0.3273, 0.9471, 0.0954], ["F", "2i", 0.3619, 0.1269, 0.6007], ["F", "2i", 0.4441, 0.5893, 0.7947]], "relaxed_in": "r²SCAN", "starting_structure": "a calculated one from the Alexandria database"}, "values": {"refractive_index_at_long_wavelengths": 2.16, "electronic_permittivity": 4.76, "refractive_index_at_589_nm": 1.4, "refractive_index_at_589_nm_by_polarisation": {"at 24° from c": 1.31, "at 16° from b": 1.65, "at 20° from a": 1.29}, "birefringence_at_long_wavelengths": 0.69, "birefringence_at_589_nm": 0.351, "abbe_number": null, "onset_of_direct_absorption_at_1_per_μm_eV": 1.62, "onset_above_band_gap_eV": 0.01, "onset_of_direct_absorption_at_10_per_μm_eV": 1.66, "direct_absorption_at_589_nm_per_μm": 35, "efficiency_of_an_ideal_solar_cell_0.5_μm_thick_by_direct_absorption_percent": 29.9}, "ground_state": {"method": "r²SCAN", "program": "dft", "energy_above_hull_meV_per_atom": 42, "magnetic_order": "antiferromagnetic"}, "notes_on_the_results": {"notes": ["Every transition is moved up by 1.09 eV, which makes the least direct gap 1.62 eV, as in HSE06. That is also its band gap, to within 0.02 eV.", "The transition across r²SCAN's least direct gap, at the zone-boundary point k = (0, 0.5, 0), is weak: its Kane energy 2|p|²/m is 0.05 eV, as a mean over polarisations. No transition at that point up to 3.0 eV higher has a mean Kane energy of 1 eV. But absorption is strong just above that gap, so the transition across the least direct gap doesn't describe the edge.", "The polarisations' onsets lie close together: their spread, from where one reaches 1 per μm to where all do, is 0.03 eV.", "Up to 9 eV, the mean ε₂, smoothed by 0.1 eV, has peaks of 8.9 at 1.9 eV, 0.91 at 3.5 eV and 1.9 at 5.3 eV.", "Light of 589 nm lies above the direct gap, so the index there is the real part of a complex one, which we haven't tested and which can change fast with the wavelength. The mean index doesn't rise from 656 nm to 486, where it is 2.50 and 1.45, so it has no Abbe number.", "The mean indices, the absorption, its onsets and the efficiency are from n and k averaged over the three principal polarisations, whose permittivities are the eigenvalues of the complex tensor. The electronic permittivity is the mean of those eigenvalues in the static limit, and so needn't be the mean index squared. At 589 nm the three polarisations have indices of 1.16, 1.32 and 1.72, and coefficients 4πk/λ of 13, 45 and 46 per μm. The principal polarisations aren't all linear here, so their indices differ from those of linear ones, which give the birefringence. Where the polarisations differ much, a real film or powder can be far from their mean, depending on its grains' size and orientation. Strong transitions at lower photon energies push at least one polarisation's ε₁ near or below zero there. Local fields and those transitions' lifetimes would move and weaken that resonance, so the values at this wavelength are only rough.", "Sunlight (AM1.5G) offers 25.4 mA/cm² above the band gap of 1.60 eV, of which a film 500 nm thick on a mirror, with no reflection at its front, absorbs 24.9. With only the radiative loss of a perfect absorber with that gap, a film's efficiency would be 29.9%. That is as uncertain as the absorption near the edge.", "The shift exceeds the gap that it corrects, so the strength of the absorption near the edge is uncertain. Where that absorption is strong, the index is uncertain too, even at long wavelengths. In a magnet one shift for all transitions is crude, and those within an ion's own shell, which colour many such crystals, are missing.", "The remaining notes are on the crystal's structure and ground state.", "The crystal's relaxation moved far from the starting structure.", "The crystal's relaxation began in space group R-3 with 19 atoms in the primitive cell, and didn't keep that symmetry.", "Without a U, the gap in r²SCAN of a compound with moments on an open d shell can be several times too narrow."]}, "run_times": {"this_property": ["HSE06 single point with band energies (19 atoms, 36 k-points, bands at 8 k-points, spin-polarised): 3.0 min on 16 vCPUs (Intel Xeon).", "PBEsol+U single point (19 atoms, 12 k-points, spin-polarised): 15 s on 4 vCPUs (Intel Xeon).", "PBEsol+U single point (19 atoms, 12 k-points, spin-polarised): 18 s on 16 vCPUs (Intel Xeon).", "PBEsol+U search for the lowest filling of the orbitals (19 atoms, 12 k-points, spin-polarised, light settings): 43 s on 4 vCPUs (Intel Xeon).", "HSE06 single point with band energies (19 atoms, 36 k-points, bands at 8 k-points, spin-polarised): 14 min on 16 vCPUs (Intel Xeon).", "r²SCAN single point with independent-particle optics, 2 runs (19 atoms, 144 k-points, spin-polarised): 7.7 min (1 k-point for the optics, 31 empty bands) and 88 min (66 empty bands, k·p interpolation between the k-points) on 4 vCPUs (Intel Xeon).", "Together these used 11 vCPU-hours."]}}